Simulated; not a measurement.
{"step": "O2* → 2 O*", "covered_by": "PF3*, 3 in the cell, or 2.9 a nm²", "face": "Ru(0001)", "about": "Part of a network of reactions for the thermal atomic layer deposition of Ru on itself. The slab was cut from the crystal at rev-vdW-DF2's lattice (a = 2.711, c = 4.276 Å), and is 6.4 Å thick, with its lowest 50% of atoms held. In rev-vdW-DF2's tests of this slab with Cl, CO and an adatom, a finer k-mesh than the energies' moved an energy of adsorption by up to 0.01 eV (0.5%), a wider cell (where the site was the same) by 0.01 eV (0.6%), and more held layers by 0.07 eV (3.3%), where the percentages are of those energies' mean size.", "method": "Plane-wave PAW DFT in our DFT code. rev-vdW-DF2 made the structures and vibrations, from starts that learned potentials proposed, and r²SCAN+rVV10, optB88-vdW and RPBE are single points on those structures. optB88-vdW is close kin to rev-vdW-DF2, so their agreement shows little. RPBE has no dispersion, so it binds large fragments too weakly, to the slab and to each other. A star marks what is adsorbed. Energies are electronic, with no zero-point energy unless they say so. PET-MAD ran with D3 dispersion. The slab is Ru64, with its lowest 32 atoms held, in a cell of 1.02 nm² by 22.5 Å, with a dipole correction. Its k-mesh is 2×2 shifted for structures and 3×3 shifted for energies, which are extrapolated from a Gaussian smearing of 0.2 eV. Each energy had a search for lower electronic states. rev-vdW-DF2's also tested for a magnet, and the other methods have spin only where it found one. In a bond or a structure the slab's atoms are marked (s) and the layer's (l), and z is from the slab's highest atom under the layer alone. Atoms count as bonded within 1.22 times the sum of their covalent radii plus 0.1 Å, and hollows of different stacking aren't told apart. Wavenumbers are with the slab held still, so by the reduced mass the stretch of a bond to one of its atoms is too low, by up to about half where that atom is much the lighter. The layer is held still too, so the stretch of a heavy atom's bond to one of its light atoms can be several times too low. The layer's copies are spectators, and whatever the equation names is added to them. Every structure has that same count, which stay whole on the slab but are arranged anew, and its energy is taken against the layer alone, as its own search arranged it, which needn't be the lowest way. What is added can squeeze the spectators into the rest of a small cell, which can cost more than on a wide face at this coverage. Only a metal atom that is added, bare or in a complex, may bond to spectators, and not if one of its ligands is their like. Any other bond to one counts as another species, and so as another step. Whether such a layer would form, or last at a process's temperature, isn't tested here. Each reactant and product is at its lowest found, in a cell of its own with the whole layer. But O2* was sought by landing the free molecule, so a lower form may lie behind a barrier. A path may pass through such a form, and the values still count from the given one.", "the_layer_alone_in_rev-vdW-DF2": {"copies_by_their_bonds": {"P to 1 Ru": 3}}, "search": "The learned potential PET-MAD began 18 scans and 40 guesses with the bonds half made, tried tops in 112 further arrangements of the spectators, and refined the lowest. DFT tried 4 of its lowest paths, and a lower one may exist. Moves between sites, of the spectators too, are taken to be faster than the step.", "known_errors": ["Against 15 barriers of small molecules on Ru, Rh, Ir and NiAl, derived from measurements (three are those of functionals that match molecular beams, one of them RPBE), the mean absolute error was 0.41 eV (46% of the mean size) in rev-vdW-DF2, 0.50 (55%) in r²SCAN+rVV10, 0.35 (39%) in optB88-vdW and 0.16 (18%) in RPBE. On average rev-vdW-DF2 put the 7 from the gas 0.56 eV (77%) too low, the 5 splittings on the surface 0.29 eV (31%) too low and the 3 recombinations 0.28 eV (22%) too high. In rev-vdW-DF2, 29 differences between them of over 0.2 eV (0.87 on average) were 58% off, and 86% had the right sign. So rev-vdW-DF2 missed our pass mark (0.2 eV and 25%, with differences under 50% off and 85% right in sign). RPBE met it. Trends between faces are barely tested. No measured case had a halogen, a precursor or a large ligand, or was on Mo or a silicide.", "That check is of clean faces. Among spectators only two values were checked, water's binding among O on Ru and CO's barrier to burning among O on Rh (with 0.44 of a layer, against the measured 0.5), and the mean absolute error was 0.18 eV (20% of the mean size) in rev-vdW-DF2, 0.33 (37%) in r²SCAN+rVV10, 0.18 (21%) in optB88-vdW and 0.27 (30%) in RPBE. These are too few for a pass.", "A lower arrangement may exist. A fragment that is no step's reactant has seldom had such a start.", "Of 161 random states and tops on covered faces, a search twice as long from another seed found one lower by over 0.1 eV for 29 (18%), by 1.12 eV at most, and only a higher one for 25. It found one for 1 of the 2 that had none.", "In 14 random cases with no spin in the narrower cells, VASP's r²SCAN+rVV10 gave the saddles' heights over their two ends within 0.008 eV of this program's on average (1.0% of their mean size), and 0.04 eV at worst."], "outcome": "The top is a saddle that was converged on DFT's forces, with a negative curvature along its mode. DFT relaxations from its two sides gave the structures before and after it. Those could stop at 0.05 eV/Å, so either may be a shelf and no true minimum. The saddle's mode hardly changes the reacting O–O distance, so it's mainly another motion, such as a turn, a slide or an approach to the slab.", "top_above_the_reactants_eV": {"covered": {"rev-vdW-DF2": 0.22, "r²SCAN+rVV10": 0.2, "optB88-vdW": 0.22, "RPBE": 0.2, "range": "0.02 eV, 10% of their mean size (0.02 eV without RPBE)"}}, "top_above_the_free_molecule_eV": {"covered": {"rev-vdW-DF2": -2.02, "r²SCAN+rVV10": -1.98, "optB88-vdW": -2.08, "RPBE": -1.19, "range": "0.89 eV, 49% of their mean size (0.10 eV without RPBE)", "signs": "agree"}}, "top_above_the_products_eV": {"covered": {"rev-vdW-DF2": 3.98, "r²SCAN+rVV10": 4.27, "optB88-vdW": 3.96, "RPBE": 3.64, "range": "0.63 eV, 16% of their mean size (0.31 eV without RPBE)"}}, "reaction_energy_eV": {"covered": {"rev-vdW-DF2": -3.76, "r²SCAN+rVV10": -4.07, "optB88-vdW": -3.74, "RPBE": -3.44, "range": "0.63 eV, 17% of their mean size (0.33 eV without RPBE)", "signs": "agree"}}, "rates": {"about": "By transition-state theory, at kT/h over the highest in free energy of the top and the two sides, with no tunnelling, diffusion or count of equivalent paths. Where two fragments meet, a constant is per site, and is to be multiplied by both coverages. The adsorbate's atoms vibrate harmonically on a rigid slab, with imaginary modes and those under 50 cm⁻¹ raised to that, which understates the entropy of what is loosely bound. They leave out the layer's own vibrations and the entropy of its arrangements.", "°C": [200, 300, 400], "forward": {"rev-vdW-DF2_zero_point_change_to_the_top_eV": 0.01, "rev-vdW-DF2_prefactor_over_the_top_at_300_°C_per_s": "2.6e+12", "log10_rate_constant_per_s": {"rev-vdW-DF2": [10.0, 10.4, 10.7], "r²SCAN+rVV10": [10.2, 10.6, 10.9], "optB88-vdW": [10.0, 10.5, 10.7], "RPBE": [10.3, 10.6, 10.9], "range": [0.3, 0.2, 0.2], "range_without_RPBE": [0.2, 0.2, 0.2]}}, "backward": {"rev-vdW-DF2_zero_point_change_to_the_top_eV": -0.03, "rev-vdW-DF2_prefactor_over_the_top_at_300_°C_per_s": "1.7e+13", "log10_rate_constant_per_s": {"rev-vdW-DF2": [-28.9, -21.5, -16.3], "r²SCAN+rVV10": [-32.0, -24.0, -18.4], "optB88-vdW": [-28.6, -21.3, -16.1], "RPBE": [-25.2, -18.4, -13.7], "range": [6.8, 5.6, 4.7], "range_without_RPBE": [3.4, 2.7, 2.3]}}, "from_the_gas": {"about": "Of an ideal gas that is trapped at every collision, and then either leaves or takes this step, on 15 sites a nm². It assumes a free way to where the path begins, which may be a ready hole in the layer, so the real chance may be orders of magnitude lower.", "collisions_per_site_and_s_at_10_Pa": [14000.0, 13000.0, 12000.0], "log10_chance_per_collision_if_the_way_in_is_free": {"rev-vdW-DF2": [0.0, 0.0, 0.0], "r²SCAN+rVV10": [0.0, 0.0, 0.0], "optB88-vdW": [0.0, 0.0, 0.0], "RPBE": [0.0, 0.0, 0.0], "range": [0.0, 0.0, 0.0], "range_without_RPBE": [0.0, 0.0, 0.0]}}}, "in_rev-vdW-DF2": {"apart": {"O2*": "O to 2 Ru; O to 1 Ru", "O*": "O to 3 Ru"}, "along_the_path": {"before": {"eV_against_the_top_on_the_structures_mesh": 0.0, "parting_O1–O2_Å": 1.42, "bonded": "O to 1 Ru (×2)"}, "top": {"eV_against_the_top_on_the_structures_mesh": 0.0, "parting_O1–O2_Å": 1.43, "bonded": "O to 1 Ru (×2)"}, "after": {"eV_against_the_top_on_the_structures_mesh": -3.15, "parting_O1–O2_Å": 2.88, "bonded": "O to 3 Ru (×2)"}}, "at_the_top": {"bonds_to_the_slab_Å": {"O1–Ru(s)": [1.97], "O2–Ru(s)": [1.96]}, "own_bonds_Å": {"O1–O2": 1.43}, "bader_charge_e": -0.79, "bader_charges_e": {"O1": -0.4, "O2": -0.4}, "work_function_eV": {"the_layer_alone": 5.68, "with_it": 5.83}, "wavenumbers_cm-1": "50i 151 224 430 502 656", "to_the_nearest_spectators_Å": ["O2–P(l) 3.22", "O2–F(l) 3.87", "O2–F(l) 4.12"], "structure_Å": "O1 0.00 0.00 1.79; O2 -0.39 1.37 1.82; Ru(s) 0.59 -0.39 -0.06; Ru(s) -0.71 1.95 -0.03; P(l) -3.55 1.86 2.19; F(l) 2.85 3.11 3.04; F(l) -0.51 5.32 3.01"}}, "notes": ["On the clean face's lowest proposed path DFT found no saddle, as it only falls towards the products, so there is no top to compare."], "doubts": ["The barrier to getting through the layer from the gas has no estimate here, and may be what limits this step.", "Some of these results are doubtful; see the notes after them."], "notes_on_the_results": {"doubts": ["In rev-vdW-DF2 3 of 6 starts of O2* didn't stay as they were. The lowest of those became 2 O*, 3.29 eV below the given state, which may be short-lived."]}, "run_times": ["a search for a fragment's layers with the learned potential PET-MAD (96 atoms): 1,696 s on 16 vCPUs (AMD EPYC).", "anneals by molecular dynamics, and relaxations with a learned potential, and not DFT (76 atoms): 89 s on one shared H100.", "relaxations with a learned potential, and not DFT (76 atoms): 2 s on one shared H100.", "rev-vdW-DF2 relaxation of a slab in our DFT code, 4 runs (76 atoms): 71 to 138 s each on 16 vCPUs (AMD EPYC).", "rev-vdW-DF2 single point on a slab in our DFT code, with a search for lower electronic states, 3 runs (76 to 78 atoms): 54 to 268 s each on 16 vCPUs (AMD EPYC, Intel Xeon).", "a search for a fragment's poses with the learned potential PET-MAD (66 atoms): 117 s on 16 vCPUs (AMD EPYC).", "a search for a step's saddles with the learned potential PET-MAD, 2 runs (66 to 78 atoms): 475 to 1,586 s each on 16 vCPUs (AMD EPYC, Intel Xeon).", "a search for a fragment's poses among spectators with the learned potential PET-MAD (78 atoms): 251 s on 16 vCPUs (Intel Xeon).", "rev-vdW-DF2 search for a saddle and its ends in our DFT code, with the learned potential PET-MAD choosing the steps (78 atoms): 3,740 s on 16 vCPUs (AMD EPYC).", "r²SCAN+rVV10 single point on a slab in our DFT code, with a search for lower electronic states, 2 runs (76 to 78 atoms): 126 to 162 s each on 16 vCPUs (AMD EPYC).", "optB88-vdW single point on a slab in our DFT code, with a search for lower electronic states, 2 runs (76 to 78 atoms): 42 to 47 s each on 16 vCPUs (AMD EPYC).", "RPBE single point on a slab in our DFT code, with a search for lower electronic states, 2 runs (76 to 78 atoms): 32 to 73 s each on 16 vCPUs (AMD EPYC, Intel Xeon).", "rev-vdW-DF2 force constants of an adsorbate by finite differences in our DFT code (78 atoms): 199 s on 16 vCPUs (AMD EPYC)."]}